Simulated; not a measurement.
{"formula": "Ag3InCl7", "space_group": "Cm", "property": "orbital make-up of the electronic states", "method": {"name": "r²SCAN+rVV10, with Löwdin's projections of the states", "program": "our DFT code", "known_error": "In our tests on 61 crystals, our DFT code and VASP agreed within 0.05 eV on a centre and 1 point on a share nine times in ten, but another choice of orbitals often changes a share by 10 to 60% of itself, and typically moves a centre by 0.1 eV, or by 0.3 for an early metal's d and 0.7 for a metal's p."}, "notes": ["Our DFT code projects the states on free atoms' orbitals, made orthogonal by Löwdin's method, and our own script averages over energy, so counts and shares are approximate.", "A shell's centre is the mean energy of the middle 80% of its filled states, over all its element's atoms, and its marks are the means around their 10% and 90% points. Its count includes its share of the bonds, so a formally empty shell has one too.", "Energies are from the Fermi level, and states are counted down to −12 eV, or −17 for In 5s, In 5p and Cl 3p. A shell may have gaps between its marks, so its centre is a mean and needn't be a level. Weight in a distant band can pull a mark far out, and the centre too.", "Densities of states are of both spins, and are converged to about 5%, except beside narrow peaks and in dips. Those at the Fermi level are averaged over about 0.1 eV, so beside a steep edge they take in its tail.", "The rest of the states lies in shells that aren't named, such as most elements' outer s, or in no orbital, as between the atoms. Most metals' empty p shells aren't projected on, so their neighbours' counts and shares take in part of that weight.", "These states are calculated without spin–orbit coupling, which would split In 5p."], "caution": "The crystal's structure or ground state is in some doubt; see the notes after the results.", "structure": {"cell": {"a": 9.96, "b": 8.562, "c": 7.244, "beta": 115.8}, "sites": [["Ag", "2a", 0, 0, 0], ["Ag", "4b", 0.1116, 0.2385, 0.5543], ["In", "2a", 0.4717, 0, 0.867], ["Cl", "2a", 0.2244, 0, 0.8776], ["Cl", "2a", 0.7016, 0, 0.7465], ["Cl", "2a", 0.986, 0, 0.3513], ["Cl", "4b", 0.3708, 0.2009, 0.5745], ["Cl", "4b", 0.5906, 0.2073, 0.1131]], "relaxed_in": "r²SCAN+rVV10", "starting_structure": "a calculated one from the Alexandria database"}, "values": {"filled_shells": {"Ag 4d": {"electrons_per_atom": 9.8, "centre_eV": -2.52, "lower_mark_eV": -4.3, "upper_mark_eV": -1.0}, "In 5s": {"electrons_per_atom": 0.8, "centre_eV": -7.28, "lower_mark_eV": -15.5, "upper_mark_eV": -4.1}, "In 5p": {"electrons_per_atom": 1.4, "centre_eV": null, "lower_mark_eV": null, "upper_mark_eV": -2.3}, "Cl 3p": {"electrons_per_atom": 5.5, "centre_eV": -2.8, "lower_mark_eV": -4.9, "upper_mark_eV": -1.0}}, "states_at_the_fermi_level_per_eV_per_atom": 0.38, "mean_states_per_eV_per_atom_in_ranges_from_the_fermi_level": {"−1.5 to 0 eV": 0.88, "−0.3 to 0 eV": 0.58, "0 to 0.3 eV": 0.24, "0 to 1.5 eV": 0.061}, "shares_at_the_fermi_level_percent": {"Cl 3p": 55, "Ag 4d": 42, "the rest": 2}, "states_at_the_fermi_level_per_eV_per_atom_of_its_element": {"Ag 4d": 0.59, "In 5s": 0.005, "In 5p": 0.011, "Cl 3p": 0.33}}, "ground_state": {"method": "r²SCAN+rVV10", "program": "our DFT code", "energy_above_hull_meV_per_atom": 66, "magnetic_order": "none"}, "notes_on_the_results": {"notes": ["Part of In 5p lies far down, among the s bands, which pull its lower mark down to −15.4 eV, and can pull its centre too, which comes out at −8.29 eV, so neither is given as a value.", "Within 1.5 eV of the Fermi level the density of states, per eV and atom and averaged over about 0.1 eV, is highest (2.03) at the lower end of that range. Within 1.5 eV of the Fermi level it is lowest (0.000) at +1.45 eV.", "The remaining notes are on the crystal's structure and ground state.", "The crystal's relaxation moved far from the starting structure.", "The ground state's Fermi level lies about 0.5 eV below a gap of about 1.9 eV, with 1 hole between them for every 11 atoms.", "By the formula's charges, there are holes on its Ag or its anions, which r²SCAN+rVV10 may spread too far. So the real crystal may have moments or a gap, as most other salts with such holes do in our calculations."]}, "run_times": {"this_property": ["Our DFT code, r²SCAN+rVV10 single point with density of states (11 atoms, 6×6×6 k-mesh, 1,210-point k-mesh for the density of states): 1.9 min on 16 vCPUs (Intel Xeon)."]}}